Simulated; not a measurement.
{"material": "AlN with Ca on 16.7% of the cation sites and Hf on 16.7% of the cation sites, as a (0001) film at -2% biaxial strain", "wanted": "its permittivity, stiffness and piezoelectric constants", "series": ["AlN with 8 X on cation sites and 8 Hf on cation sites, in a cell of 48 formula units, as a film at -2% strain: the element X changes", "AlN with 8 Ca on cation sites and 8 X on cation sites, in a cell of 48 formula units, as a film at -2% strain: the element X changes", "AlN with n Ca on cation sites and n Hf on cation sites, in a cell of 48 formula units, as a film at -2% strain: the number n changes", "AlN with 8 Ca on cation sites and 8 Hf on cation sites, in a cell of 48 formula units, as a film: the strain changes"], "method": "Plane-wave PAW DFT in our DFT code, at 0 K, in a neutral periodic cell of 48 formula units, Al32Ca8Hf8N48, with a smooth cutoff centred at 570 eV (510 in HSE06). Structures were searched with the learned potential PET-MAD, and relaxed on the forces of r²SCAN+rVV10. The cations are in one fixed quasi-random arrangement. The film is a bulk cell with no surfaces, whose plane is held at this strain from the same composition's stress-free wurtzite phase (positive is tensile). Its height is free. Values in r²SCAN, PBEsol and LDA are each relaxed again in that functional, on its own lattice. Gaps are between the last filled and the first empty level on four k-points that include Γ, after a search for lower electronic states, and HSE06's are on the r²SCAN+rVV10 structures. Optical permittivities and Born charges are by perturbation theory, on k-points that our DFT code refines. The ions' harmonic response, the stiffness and the Berry phases are by finite differences on the k-point (¼, ¼, ¼).", "definitions": "Permittivities are relative and at fixed strain, stiffnesses are at fixed field, and piezoelectric constants are the proper ones. All are those of one domain, with no part from moving walls, hopping defects or a change of phase. Axis 3 is c, from a cation to the anion that it bonds along c, and the tensors are averaged about it. d33f = e33/C33 and e31f = e31 − e33·C13/C33 are a clamped film's, kt² = e33²/(e33² + ε₀·ε33·C33), and the sound speed is the longitudinal one at open circuit. Stiffnesses are the slopes of the stress in the strained state, and C13 is that of σ3. The effective polar frequency is that at which one vibration with all the Born charges' strength would give the ions' part of the permittivity. The shifts are means along axis 3, for a field or a strain along it, and linearity is tested only there. Coordinations are Hoppe's effective ones.", "known_errors": ["Mean errors of r²SCAN+rVV10 against measurements at room temperature, with marks that were set beforehand: undoped wurtzites' stiffness, 5% on 15 values (mark 10%); undoped wurtzites' piezoelectric constants, 17% on 6 values (mark 20%); undoped wurtzites' static permittivity, 8% on 5 values (mark 15%); AlScN's stiffness, 5% on 14 values (mark 10%) and 8% on 6 changes with doping (mark 50%); AlScN's piezoelectric constants e, 10% on 11 values (mark 20%) and 22% on 2 changes with doping (mark 50%); AlScN's piezoelectric constants d, 13% on 7 values (mark 30%); d33 in wurtzite alloys other than AlScN, 57% on 4 values (mark 30%), which misses; their gain in d33, 37% on 6 changes with doping (mark 50%); AlN alloys' coupling, 36% on 7 values (mark 30%) and 65% on 2 changes with doping (mark 50%), which misses; AlN alloys' sound speed, 6% on 5 values (mark 7%) and 20% on 3 changes with doping (mark 50%); AlN alloys' static permittivity, 19% on 8 values (mark 20%); wurtzites' optical permittivity, 12% on 11 values (mark 10%) and 37% on 5 changes with doping (mark 50%), which misses.", "For AlN and its alloys alone, the sizes were off by these amounts: static permittivity −35 to +15% (9 values); constants e −13 to +24% (14 values); constants d −22 to +28% (9 values); coupling −4 to +94% (7 values); stiffness −16 to +14% (19 values); optical permittivity −6 to −3% (3 values).", "Most alloys' measured values are films' or resonators', and laboratories differ by up to about half, so that error may not all be the method's. Strained films, GaN's piezoelectric constants and hosts other than AlN, GaN and ZnO weren't checked against measurements.", "Against denser k-meshes, in three alloys, the semilocal permittivities, stiffnesses and e33 moved by 0.2% at most, and the shears' e by under 2%.", "In 8 polar cells VASP, along our DFT code's patterns of shifts, differed on average by 12.6% in the ions' part of ε33, 1.2% in e33 and 0.3% in C33.", "In 12 nitride alloys, the standard deviation between two or three quasi-random arrangements was 0 to 8% in e33, 1 to 12% in d33f and 0 to 5% in ε33."], "phases": {"wurtzite": {"static_permittivity_33": {"r²SCAN+rVV10": 11.64, "r²SCAN": 11.79, "PBEsol": 12.31, "LDA": 12.0}, "static_permittivity_11": {"r²SCAN+rVV10": 9.54, "r²SCAN": 9.53, "PBEsol": 10.17, "LDA": 10.02}, "optical_permittivity_33": {"r²SCAN+rVV10": 5.11, "r²SCAN": 5.09, "PBEsol": 5.62, "LDA": 5.57}, "optical_permittivity_11": {"r²SCAN+rVV10": 4.95, "r²SCAN": 4.92, "PBEsol": 5.42, "LDA": 5.38}, "e33_C_per_m2": {"r²SCAN+rVV10": 1.31, "r²SCAN": 1.21, "PBEsol": 1.36, "LDA": 1.47}, "e31_C_per_m2": {"r²SCAN+rVV10": -0.83, "r²SCAN": -0.83, "PBEsol": -0.82, "LDA": -0.85}, "e15_C_per_m2": {"r²SCAN+rVV10": -0.49, "r²SCAN": -0.47, "PBEsol": -0.49, "LDA": -0.51}, "d33f_pm_per_V": {"r²SCAN+rVV10": 4.93, "r²SCAN": 4.58, "PBEsol": 5.5, "LDA": 5.73}, "e31f_C_per_m2": {"r²SCAN+rVV10": -1.44, "r²SCAN": -1.37, "PBEsol": -1.48, "LDA": -1.58}, "thickness_coupling_kt2_percent": {"r²SCAN+rVV10": 5.9, "r²SCAN": 5.0, "PBEsol": 6.4, "LDA": 7.3}, "C33_GPa": {"r²SCAN+rVV10": 265, "r²SCAN": 265, "PBEsol": 248, "LDA": 257}, "C11_GPa": {"r²SCAN+rVV10": 286, "r²SCAN": 286, "PBEsol": 270, "LDA": 281}, "C12_GPa": {"r²SCAN+rVV10": 142, "r²SCAN": 139, "PBEsol": 137, "LDA": 145}, "C13_GPa": {"r²SCAN+rVV10": 123, "r²SCAN": 120, "PBEsol": 120, "LDA": 129}, "C44_GPa": {"r²SCAN+rVV10": 70, "r²SCAN": 71, "PBEsol": 65, "LDA": 67}, "sound_speed_along_c_km_per_s": {"r²SCAN+rVV10": 7.67, "r²SCAN": 7.65, "PBEsol": 7.44, "LDA": 7.53}, "gap_eV": {"r²SCAN+rVV10": 2.18, "r²SCAN": 2.2, "PBEsol": 1.81, "LDA": 1.77, "HSE06": 2.95}, "lattice_constants_A": {"r²SCAN+rVV10": [3.232, 5.244], "r²SCAN": [3.236, 5.255], "PBEsol": [3.237, 5.243], "LDA": [3.212, 5.195]}, "what_explains_them_in_r²SCAN+rVV10": {"c_over_a": 1.622, "mean_u": 0.3809, "least_and_most_buckling_of_a_column_A": [0.29, 0.8], "volume_per_cation_site_A3": 23.72, "density_g_per_cm3": 4.79, "by_element": {"Al": {"coordination": 3.9, "bond_A": 1.897, "bader_charge_e": 2.49, "born_charge_11_33_e": [2.62, 2.72], "shift_against_N_pm_per_MV_per_cm": 0.26, "shift_against_N_pm_per_percent_of_strain": 0.54}, "Ca": {"coordination": 4.0, "bond_A": 2.261, "bader_charge_e": 1.42, "born_charge_11_33_e": [2.21, 2.23], "shift_against_N_pm_per_MV_per_cm": 0.4, "shift_against_N_pm_per_percent_of_strain": 2.27}, "Hf": {"coordination": 4.0, "bond_A": 2.035, "bader_charge_e": 2.29, "born_charge_11_33_e": [3.53, 3.71], "shift_against_N_pm_per_MV_per_cm": 0.35, "shift_against_N_pm_per_percent_of_strain": 1.67}, "N": {"coordination": 3.5, "bond_A": 1.931, "bader_charge_e": -2.28, "born_charge_11_33_e": [-2.7, -2.8]}}, "mean_stress_in_the_plane_GPa": -6.0, "effective_polar_frequency_11_33_per_cm": [577, 503], "ions'_part_of_the_permittivity_33": {"linear": 6.52, "between fields of ±1 MV/cm": 6.53}, "with_the_ions_clamped": {"e33_C_per_m2": -0.61, "C33_GPa": 400}, "ions'_part_of_e33_C_per_m2": {"linear": 1.92, "between strains of ±0.5%": 1.91}}}}, "changes": {"from": "AlN with Ca on 16.7% of the cation sites and Hf on 16.7% of the cation sites, as a (0001) film at 0% biaxial strain", "the wurtzite phase's static permittivity along c": {"r²SCAN+rVV10": -0.89, "r²SCAN": -1.07, "PBEsol": -0.95, "LDA": -0.88, "methods_agree_on_the_sign": "yes"}, "the wurtzite phase's e33, in C/m²": {"r²SCAN+rVV10": -0.43, "r²SCAN": -0.4, "PBEsol": -0.49, "LDA": -0.53, "methods_agree_on_the_sign": "yes"}, "the wurtzite phase's d33 with its plane clamped, in pm/V": {"r²SCAN+rVV10": -2.84, "r²SCAN": -2.6, "PBEsol": -3.54, "LDA": -3.69, "methods_agree_on_the_sign": "yes"}, "the wurtzite phase's thickness coupling kt², in %": {"r²SCAN+rVV10": -5.0, "r²SCAN": -4.2, "PBEsol": -6.1, "LDA": -6.9, "methods_agree_on_the_sign": "yes"}, "the wurtzite phase's C33, in GPa": {"r²SCAN+rVV10": 41, "r²SCAN": 41, "PBEsol": 43, "LDA": 45, "methods_agree_on_the_sign": "yes"}}, "r²SCAN+rVV10_structure_of_the_wurtzite_phase": {"cell_A": [[9.696, 0.0, 0.0], [0.0, 11.196, 0.0], [0.0, 0.0, 10.487]], "fractional_positions": {"Al": "0.9986 0.0111 0.9933; 0.1674 0.2427 0.0001; 0.0013 0.1557 0.2448; 0.9944 0.0088 0.5019; 0.1542 0.2586 0.5035; 0.9961 0.1712 0.7464; 0.1608 0.4155 0.7427; 0.9880 0.6723 0.2655; 0.1587 0.9291 0.2592; 0.9899 0.4994 0.5174; 0.9879 0.6688 0.7427; 0.1567 0.9183 0.7474; 0.3291 0.1649 0.2585; 0.5072 0.4073 0.2575; 0.5106 0.2514 0.4924; 0.3327 0.4956 0.0177; 0.5032 0.7381 0.9962; 0.5130 0.9237 0.2636; 0.5180 0.7524 0.5024; 0.5127 0.9027 0.7407; 0.8341 0.2451 0.9864; 0.6723 0.1573 0.2593; 0.6756 0.9982 0.5015; 0.8346 0.2453 0.5037; 0.6713 0.1652 0.7344; 0.8320 0.4123 0.7429; 0.6587 0.4944 0.9968; 0.8362 0.9230 0.2621; 0.6783 0.4992 0.5066; 0.8291 0.7566 0.5107; 0.6722 0.6638 0.7429; 0.8408 0.9264 0.7427", "Ca": "0.1635 0.4018 0.2493; 0.3443 0.9894 0.0001; 0.3428 0.0069 0.4909; 0.3305 0.1570 0.7362; 0.5083 0.4133 0.7529; 0.3384 0.6884 0.7661; 0.6673 0.0030 0.9907; 0.8101 0.7639 0.9841", "Hf": "0.9943 0.4963 0.9863; 0.1438 0.7578 0.0118; 0.1587 0.7548 0.4986; 0.5043 0.2511 0.0105; 0.3381 0.6740 0.2353; 0.3342 0.4937 0.4982; 0.8334 0.4073 0.2516; 0.6723 0.6674 0.2536", "N": "0.9962 0.9970 0.1854; 0.1642 0.2166 0.1774; 0.9964 0.1702 0.4316; 0.1458 0.4244 0.4595; 0.0038 0.0113 0.6818; 0.1385 0.2624 0.6813; 0.0022 0.1753 0.9336; 0.1763 0.4121 0.9482; 0.9807 0.5201 0.1824; 0.1475 0.7584 0.2134; 0.9825 0.6591 0.4471; 0.1376 0.9201 0.4339; 0.9949 0.5015 0.7030; 0.1337 0.7596 0.6864; 0.0005 0.6615 0.9217; 0.1457 0.9167 0.9315; 0.3380 0.9953 0.2326; 0.5069 0.2428 0.2107; 0.3266 0.2107 0.4335; 0.5247 0.4172 0.4378; 0.3342 0.9556 0.7034; 0.5224 0.2361 0.6626; 0.3330 0.1824 0.9492; 0.4916 0.4230 0.9713; 0.3566 0.4979 0.2035; 0.5130 0.7652 0.1821; 0.3476 0.6750 0.4373; 0.5346 0.9024 0.4361; 0.3120 0.4991 0.6839; 0.5311 0.7482 0.6721; 0.3242 0.6641 0.0009; 0.5133 0.8764 0.9155; 0.6733 0.0001 0.2107; 0.8348 0.2371 0.1775; 0.6763 0.1646 0.4379; 0.8368 0.4123 0.4474; 0.6732 0.9999 0.6850; 0.8353 0.2503 0.6849; 0.6715 0.1902 0.9150; 0.8178 0.4099 0.9339; 0.6636 0.4913 0.1850; 0.8394 0.7605 0.2096; 0.6763 0.6616 0.4455; 0.8393 0.9182 0.4475; 0.6966 0.5099 0.6788; 0.8321 0.7561 0.6942; 0.6377 0.6404 0.9245; 0.8580 0.9398 0.9143"}}, "run_times": ["one phase's search with PET-MAD, and its r²SCAN+rVV10 relaxations in our DFT code, 2 runs (96 atoms): 187 to 205 s each on 8 vCPUs (AMD EPYC).", "one phase's r²SCAN+rVV10 relaxations in our DFT code as a clamped film, with starts and steps from PET-MAD (96 atoms): 145 s on 8 vCPUs (Intel Xeon).", "r²SCAN+rVV10 relaxations and responses to fields and strains, for 1 phase, in our DFT code (96 atoms): 784 s on 16 vCPUs (AMD EPYC).", "the phases relaxed again in r²SCAN, in our DFT code, with steps from PET-MAD (96 atoms): 173 s on 8 vCPUs (Intel Xeon).", "r²SCAN relaxations and responses to fields and strains, for 1 phase, in our DFT code (96 atoms): 552 s on 16 vCPUs (AMD EPYC).", "the phases relaxed again in PBEsol, in our DFT code, with steps from PET-MAD (96 atoms): 143 s on 8 vCPUs (Intel Xeon).", "PBEsol relaxations and responses to fields and strains, for 1 phase, in our DFT code (96 atoms): 583 s on 16 vCPUs (Intel Xeon).", "the phases relaxed again in LDA, in our DFT code, with steps from PET-MAD (96 atoms): 232 s on 8 vCPUs (Intel Xeon).", "LDA relaxations and responses to fields and strains, for 1 phase, in our DFT code (96 atoms): 452 s on 16 vCPUs (Intel Xeon).", "HSE06 single points in our DFT code, with a search for lower electronic states (96 atoms): 245 s on 16 vCPUs (AMD EPYC)."]}